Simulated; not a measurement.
{"formula": "EuCoGe3", "space_group": "I4mm", "property": "magnetic ordering temperature, exchange couplings and magnons", "method": {"name": "r²SCAN+U (U = 5.4 eV on Eu) linear response, with a classical Monte Carlo", "program": "The DFT code and UppASD 6.0.2"}, "notes": ["These values belong to the calculated collinear order, which may well not be the real one, and another order would have others.", "The spins are turned slightly, with all the electrons free to relax, and the energy is mapped on E = −Σ J e·e over pairs of unit vectors, so a positive J favours parallel spins.", "The model leaves out anisotropy, which can hold a collinear order against a small gain.", "The Curie–Weiss temperature is much rougher than an ordering temperature, and can have the wrong sign where couplings compete.", "A coupling's neighbours are the number of such pairs that an atom of its first site has, on average.", "The remaining notes are on the crystal's structure and ground state.", "r²SCAN puts Eu's filled 4f levels too high, which narrows the gap of a compound of divalent Eu or closes it, and its volume can be 5% too small. It also binds trivalent Eu too weakly, by about 0.6 eV for each Eu atom beyond its usual error, in our test against measurement.", "r²SCAN can choose the wrong magnetic order in a metal."], "caution": "Some of these results are doubtful; see the notes after them.", "values": {"neel_temperature_K": null, "mean_field_temperature_K": null, "curie_weiss_temperature_K": -30, "model_keeps_the_order": false, "magnon_bandwidth_meV": null, "mean_spins_with_what_they_induce_μB": {"Eu": 6.93}, "chief_couplings": [{"pair": "Eu–Eu", "distance_Å": 4.29, "neighbours": 4, "spins": "half opposed", "J_meV": -0.35}, {"pair": "Eu–Eu", "distance_Å": 5.78, "neighbours": 8, "spins": "half opposed", "J_meV": 0.15}, {"pair": "Eu–Eu", "distance_Å": 6.06, "neighbours": 4, "spins": "opposed", "J_meV": -0.97}, {"pair": "Eu–Eu", "distance_Å": 8.37, "neighbours": 16, "spins": "half opposed", "J_meV": -0.23}, {"pair": "Eu–Eu", "distance_Å": 9.59, "neighbours": 8, "spins": "half opposed", "J_meV": -0.1}, {"pair": "Eu–Eu", "distance_Å": 9.83, "neighbours": 2, "spins": "opposed", "J_meV": 0.28}]}, "structure": {"cell": {"a": 4.288, "c": 9.834}, "sites": [["Eu", "2a", 0, 0, 0], ["Co", "2a", 0, 0, 0.339], ["Ge", "2a", 0, 0, 0.5691], ["Ge", "4b", 0, 0.5, 0.2457]], "relaxed_in": "r²SCAN", "starting_structure": "a calculated one from the Materials Project"}, "measured": ["The measured magnetic order of its Eu atoms is antiferromagnetic, by susceptibility, heat capacity and resistivity, on a single crystal, at low temperature (Bednarchuk and Kaczorowski, Acta Physica Polonica A, 2015).", "The measured Néel temperature of its Eu atoms is 15.4 K, by susceptibility, heat capacity and resistivity, on a single crystal (Bednarchuk and Kaczorowski, Acta Physica Polonica A, 2015).", "A real order can be non-collinear, or repeat over a longer distance than any of the few arrangements that are calculated."], "ground_state": {"method": "r²SCAN", "program": "dft", "energy_above_hull_meV_per_atom": 0, "magnetic_order": "antiferromagnetic"}, "notes_on_the_results": {"notes": ["Europium's couplings are weak, so they can be sensitive to the PAW data, to the U, and to the orbitals on which that acts, which here are orthogonalised pseudo-atomic ones.", "In this calculation it is a metal.", "All of one atom's couplings add up to: Eu +3.42 meV. In such a sum each counts as positive where it favours this order. The model fades them out between 12 and 24 Å, and each sum is of the faded ones, though the chief couplings are given whole. Pairs that the crystal's symmetry relates have different couplings in this order, which no Heisenberg model on a rigid lattice would give. The couplings are therefore averaged, and then add up to: Eu +3.59 meV. In the model, parallel spins lie 5.7 meV per spin above this order, with the structure held.", "Cooled in UppASD, the model ends in a spiral or canted state, 0.88 meV per spin below this order. That gain is 32.9% of the cooled state's energy. In that state the Eu–Eu pairs at 8.37 Å that are parallel in this order have a mean cosine of −0.27, and the Eu–Eu pairs at 8.37 Å that are opposed in this order have a mean cosine of −0.16. That is for the averaged couplings. With those that were calculated, a small turn lowers this order's energy markedly, so a canted state or another order may lie lower.", "In a classical Monte Carlo (UppASD) the cooled state orders at 14 K, against 20 K in mean field. Since that state isn't the collinear order that was calculated, neither of its temperatures is given as a value. Couplings from small turns may not hold so far from the calculated order, so they suggest only that turning some spins would lower it.", "The response is on a k-mesh of 540 points, with a smearing of 0.1 eV.", "A metal's distant couplings converge slowly. In our test on 142 metals of up to 16 atoms, by the force theorem, a k-mesh 1.5 times as fine, with the couplings faded out by 36 Å, changed the mean-field temperature by a median 1%. It changed those stiffnesses and magnon speeds that we would give as values by a median 3%, and one in ten by over 14%, and it reversed the order's stability against small turns in 9 of the metals."]}, "run_times": {"this_property": ["r²SCAN+U single point (10 atoms, 100 k-points, spin-polarised, light settings): 21 s on 4 vCPUs (AMD EPYC).", "r²SCAN+U single point with exchange couplings (10 atoms, 540 k-points, spin-polarised): 7.1 min on 60 vCPUs (Intel Xeon).", "UppASD, classical Heisenberg Monte Carlo temperature scan with the model's ground state (2 spins and 644 couplings per cell, supercells of some thousands of spins): 4.8 min on 2 vCPUs (AMD EPYC).", "Together these used 7.2 vCPU-hours."]}}